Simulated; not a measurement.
{"material": "amorphous SiO₂/largely crystalline HfO₂ with an oxide layer of 50% Eu and 50% Nb", "family": "dipole layers between amorphous silica and largely crystalline hafnia", "design": {"dopant": "Eu", "codopant": "Nb", "share": 50}, "added_cations_1e14_per_cm2": {"Eu": 3.63, "Nb": 3.63}, "method": "Learned potentials made this structure. NEP89 quenched the two films, and PET-MAD relaxed them, and then, with every mass set to 25 u, melted the middle of the stack at 5000 K, held it at 3200 K for 4.5 ps, cooled it to 1400 K in 9 ps and then to 100 K, and relaxed it. r²SCAN in VASP at 420 eV (PAW, Γ point, dipole correction) then relaxed it for up to 12 steps, towards 0.12 eV/Å. Atoms tagged 0 stayed where the potentials put them, and those tagged 2 moved as one body. A threshold shift is the vacuum step of a blank, which is the same stack with a layer of HfO₂, less this stack's. The learned potential is poor for open 4f shells, so it melted Y in place of Eu, and only the DFT relaxation tells the two apart. There Eu is trivalent, with its 4f electrons held in the core, so their levels are left out of the gap. Our DFT code has no PAW file of Eu, Gd or Yb with 4f in the core, so VASP calculated these cells. The undoped ones are our DFT code's.", "check_against_measurements": "This method missed its check: for six elements, differences between mean shifts were 0.32 V off, where 0.25 was allowed and predicting no change gives 0.44. That supports a large change's direction, and not its size. The other quantities are unchecked. No measured shift was compared for Eu. No measured shift was compared for Nb.", "limits": "There is no silicon channel, gate metal or fixed charge, and the layer was put at the interface by hand. The potentials have no explicit long-range electrostatics. PET-MAD's energies favour large dipoles more than r²SCAN's do, so it probably exaggerates differences between layers. The slab's free faces can set its gap. The melt's height is fixed by an assumed volume for each oxide, which the added thickness mostly repeats.", "note": "This is one small glass. Its step scatters from glass to glass by 0.6 to 1.2 V, depending on the layer, so only the mean of many is a prediction. A state's shares are of its weight inside VASP's PAW spheres, and another division would give other shares.", "zero_of_the_shifts": "The blank only adds HfO₂ to HfO₂, which should shift nothing, yet its vacuum step lies 0.26 ± 0.05 V from that of the stack with no layer, for an unknown cause. So the zero of these shifts is unsure by about that much, and those from the blank were mostly more negative than the measured ones. This layer's mean shift is negative from the blank and positive from the stack with no layer, so the calculation doesn't show which way it moves a threshold.", "threshold_shift_of_all_cells_V": {"mean": -0.213, "standard_error": 0.067, "cells": 127, "mean_from_the_stack_with_no_layer": 0.052}, "left_out_of_the_mean_because": "the gap was under 0.2 eV", "r2SCAN": {"vacuum_step_hafnia_less_silica_eV": -2.576, "slab_gap_eV": 0.022, "highest_filled_state_shares": {"Si": 0.01, "O": 0.99, "Hf": 0.0, "Eu": 0.0, "Nb": 0.0}, "lowest_empty_state_shares": {"Si": 0.0, "O": 0.08, "Hf": 0.04, "Eu": 0.01, "Nb": 0.87}, "threshold_shift_V": 1.614, "largest_force_left_eV_per_angstrom": 0.579, "dopants": {"Eu": {"effective_coordination_number": 5.1, "oxygen_bond_angstrom": 2.302, "share_of_its_oxygens_on_Si": 0.63, "share_of_its_oxygens_on_Hf": 0.21}, "Nb": {"effective_coordination_number": 4.59, "oxygen_bond_angstrom": 1.935, "share_of_its_oxygens_on_Si": 0.12, "share_of_its_oxygens_on_Hf": 0.44}}, "Si_O_Si_bridges": 42, "oxygens_on_one_Si": 12, "O_O_bonds": 0}, "structure_from_the_learned_potentials": {"cell_angstrom": [10.5, 10.5, 29.0], "elements": "Si O Si O O Si Si O Si O O O O Si O Si O O O O Si O Si O O Si Si Si O O O O Si O O Si O O O Si O O O Si O Si O O O O O O O Si Si O O O O O O O Si Si Si O Si O O Si O O Hf Hf Hf Hf Hf O O O Hf Hf O Hf Hf O O O O O O Hf O O O O O O Hf Hf O Hf O O O O O O Hf O O O Hf O Hf O Hf Hf O O O O O Hf O Hf O O O O O Hf Hf O Hf Hf O O O O O O O O O O O Eu O O O O Nb Eu O O Nb Eu O O O Nb O O O O Nb Eu", "tags": "111100101001000000000101111000010101001010100010101100110001111111110011222122222111221121121212111112121112121222121121221212121221122121112122111111111111111111111111", "positions_angstrom": [[7.025, 4.75, 8.795], [5.045, 2.229, 11.698], [1.275, 0.967, 12.632], [1.592, 8.766, 15.825], [0.617, 8.298, 5.509], [5.634, 7.336, 8.19], [5.322, 3.84, 11.117], [6.863, 6.361, 8.639], [9.639, 7.421, 11.125], [8.092, 10.269, 7.585], [0.619, 5.64, 5.645], [5.098, 7.98, 9.584], [3.835, 1.949, 5.019], [0.667, 4.243, 6.475], [4.625, 6.351, 7.363], [8.202, 0.136, 5.991], [4.425, 3.103, 7.26], [7.179, 9.641, 5.179], [0.771, 4.534, 8.073], [8.822, 2.155, 8.219], [4.677, 1.736, 8.098], [5.721, 4.033, 9.546], [8.435, 2.931, 6.852], [4.749, 10.081, 11.185], [6.621, 4.372, 11.935], [2.961, 5.978, 11.378], [1.472, 10.342, 15.531], [1.352, 7.004, 6.105], [7.817, 1.752, 5.868], [5.42, 7.312, 5.017], [9.778, 3.491, 6.152], [9.12, 8.895, 10.695], [3.579, 0.453, 5.662], [7.737, 2.94, 14.355], [2.006, 3.444, 6.042], [4.904, 8.396, 11.149], [9.753, 10.49, 5.51], [1.272, 7.04, 7.738], [3.515, 7.543, 11.575], [5.799, 8.831, 5.584], [6.019, 8.025, 12.214], [2.869, 7.014, 5.556], [9.454, 9.145, 18.034], [7.788, 0.97, 8.634], [6.238, 1.427, 8.422], [0.658, 9.84, 6.007], [8.24, 4.492, 9.855], [2.009, 0.063, 5.452], [10.396, 6.578, 9.955], [0.725, 9.852, 7.616], [8.127, 0.69, 10.201], [7.981, 10.404, 12.682], [3.978, 0.544, 7.24], [3.627, 3.347, 5.864], [8.78, 4.184, 14.003], [2.562, 0.837, 11.621], [5.976, 8.555, 7.176], [4.214, 4.76, 5.266], [7.401, 4.099, 7.375], [1.393, 2.406, 13.286], [9.132, 4.074, 12.39], [3.891, 1.681, 9.522], [8.113, 4.853, 11.415], [1.031, 5.962, 8.912], [8.954, 10.387, 11.37], [4.074, 4.773, 11.505], [4.01, 1.024, 10.975], [8.307, 6.481, 11.541], [4.566, 9.791, 5.101], [4.319, 6.324, 5.761], [10.416, 0.53, 11.815], [2.313, 5.778, 9.905], [6.87, 4.407, 22.451], [9.458, 2.653, 23.55], [4.207, 9.656, 23.542], [2.521, 4.241, 18.514], [9.46, 9.653, 23.547], [8.311, 0.907, 23.975], [5.461, 6.154, 21.966], [2.739, 6.156, 22.162], [1.624, 4.406, 22.453], [5.109, 6.136, 19.868], [3.875, 5.828, 17.951], [10.462, 2.438, 19.934], [9.457, 6.152, 23.549], [5.501, 4.409, 23.926], [9.358, 7.886, 20.204], [1.375, 4.489, 20.258], [0.251, 7.908, 23.916], [4.02, 0.887, 20.033], [8.454, 8.916, 15.257], [1.624, 7.907, 22.446], [6.044, 7.482, 15.536], [8.309, 4.406, 23.977], [10.438, 0.39, 15.889], [0.25, 4.402, 23.923], [3.932, 7.999, 16.71], [1.679, 9.627, 18.475], [2.527, 7.823, 18.285], [5.357, 9.861, 19.817], [4.058, 4.431, 20.042], [6.873, 7.901, 22.447], [6.003, 4.673, 16.271], [2.736, 2.658, 22.166], [5.434, 2.238, 15.249], [9.433, 0.827, 19.582], [1.245, 6.184, 18.191], [0.212, 2.648, 21.967], [5.233, 2.637, 19.817], [7.991, 6.152, 22.156], [6.579, 6.255, 18.441], [5.458, 2.664, 21.966], [6.874, 0.906, 22.448], [2.736, 9.657, 22.154], [0.089, 9.676, 19.831], [5.5, 0.908, 23.914], [7.783, 4.555, 18.618], [2.692, 0.983, 18.382], [8.31, 7.899, 23.975], [8.61, 3.93, 16.894], [7.986, 2.658, 22.161], [3.06, 7.91, 23.973], [6.537, 0.905, 20.275], [4.207, 2.658, 23.552], [6.608, 8.066, 20.285], [1.621, 0.906, 22.448], [1.404, 7.767, 20.225], [3.06, 0.905, 23.973], [3.84, 2.704, 18.234], [0.209, 9.657, 21.962], [5.501, 7.907, 23.919], [7.968, 7.821, 18.767], [10.396, 5.172, 16.531], [3.06, 4.41, 23.983], [4.209, 6.157, 23.552], [0.05, 6.158, 19.885], [5.46, 9.652, 21.959], [6.869, 9.208, 17.704], [2.468, 0.787, 16.346], [6.575, 4.414, 20.324], [0.216, 6.152, 21.969], [10.156, 3.976, 14.817], [0.25, 0.901, 23.921], [7.983, 9.654, 22.165], [5.518, 10.111, 14.837], [4.091, 7.944, 19.579], [0.62, 6.304, 15.167], [7.581, 7.606, 13.634], [1.984, 5.788, 12.647], [1.371, 0.844, 20.352], [1.529, 10.309, 13.838], [1.273, 2.517, 18.459], [5.385, 9.24, 16.418], [1.474, 7.708, 13.853], [1.644, 4.228, 16.6], [8.122, 5.623, 14.295], [4.82, 6.108, 16.196], [6.451, 1.169, 13.511], [9.164, 6.206, 18.166], [3.651, 5.647, 14.936], [7.624, 1.039, 16.326], [8.856, 10.136, 16.495], [10.266, 7.686, 12.588], [4.536, 10.251, 17.865], [9.366, 4.215, 19.788], [6.566, 2.894, 18.209], [6.806, 2.867, 16.204], [1.813, 4.238, 14.278]]}, "structure_after_r2SCAN": {"cell_angstrom": [10.5, 10.5, 29.0], "elements": "Si O Si O O Si Si O Si O O O O Si O Si O O O O Si O Si O O Si Si Si O O O O Si O O Si O O O Si O O O Si O Si O O O O O O O Si Si O O O O O O O Si Si Si O Si O O Si O O Hf Hf Hf Hf Hf O O O Hf Hf O Hf Hf O O O O O O Hf O O O O O O Hf Hf O Hf O O O O O O Hf O O O Hf O Hf O Hf Hf O O O O O Hf O Hf O O O O O Hf Hf O Hf Hf O O O O O O O O O O O Eu O O O O Nb Eu O O Nb Eu O O O Nb O O O O Nb Eu", "tags": "111100101001000000000101111000010101001010100010101100110001111111110011222122222111221121121212111112121112121222121121221212121221122121112122111111111111111111111111", "positions_angstrom": [[6.999, 4.754, 8.762], [5.002, 2.249, 11.598], [1.256, 0.83, 12.473], [1.57, 8.724, 15.779], [0.617, 8.298, 5.509], [5.634, 7.336, 8.19], [5.322, 3.855, 11.069], [6.863, 6.361, 8.639], [9.655, 7.368, 10.99], [8.092, 10.269, 7.585], [0.619, 5.64, 5.645], [5.06, 7.982, 9.562], [3.835, 1.949, 5.019], [0.667, 4.243, 6.475], [4.625, 6.351, 7.363], [8.202, 0.136, 5.991], [4.425, 3.103, 7.26], [7.179, 9.641, 5.179], [0.771, 4.534, 8.073], [8.822, 2.155, 8.219], [4.677, 1.736, 8.098], [5.681, 4.062, 9.502], [8.435, 2.931, 6.852], [4.824, 10.108, 11.162], [6.657, 4.315, 11.871], [2.983, 5.98, 11.265], [1.412, 10.294, 15.354], [1.352, 7.004, 6.105], [7.817, 1.752, 5.868], [5.42, 7.312, 5.017], [9.778, 3.491, 6.152], [9.143, 8.803, 10.447], [3.579, 0.453, 5.662], [7.836, 2.809, 14.086], [2.006, 3.444, 6.042], [4.886, 8.403, 11.117], [9.753, 10.49, 5.51], [1.272, 7.04, 7.738], [3.48, 7.56, 11.552], [5.799, 8.831, 5.584], [6.001, 7.988, 12.154], [2.869, 7.014, 5.556], [9.472, 8.966, 17.777], [7.788, 0.97, 8.634], [6.238, 1.427, 8.422], [0.658, 9.84, 6.007], [8.233, 4.444, 9.77], [2.009, 0.063, 5.452], [10.467, 6.469, 9.937], [0.725, 9.852, 7.616], [8.086, 0.659, 10.212], [8.091, 10.098, 12.564], [3.978, 0.544, 7.24], [3.627, 3.347, 5.864], [8.845, 4.108, 13.825], [2.568, 0.697, 11.52], [5.976, 8.555, 7.176], [4.214, 4.76, 5.266], [7.401, 4.099, 7.375], [1.352, 2.266, 13.118], [9.208, 4.048, 12.218], [3.845, 1.688, 9.483], [8.132, 4.823, 11.315], [1.091, 5.936, 8.87], [8.996, 10.23, 11.222], [4.111, 4.808, 11.516], [3.999, 1.003, 10.907], [8.307, 6.45, 11.406], [4.566, 9.791, 5.101], [4.319, 6.324, 5.761], [10.434, 0.392, 11.639], [2.442, 5.773, 9.768], [6.771, 4.383, 22.07], [9.359, 2.63, 23.168], [4.108, 9.632, 23.161], [2.486, 4.257, 18.165], [9.361, 9.63, 23.166], [8.212, 0.884, 23.594], [5.362, 6.131, 21.585], [2.641, 6.132, 21.781], [1.525, 4.383, 22.072], [5.023, 6.209, 19.474], [3.75, 5.922, 17.619], [10.413, 2.401, 19.52], [9.358, 6.129, 23.168], [5.402, 4.386, 23.545], [9.234, 7.819, 19.927], [1.306, 4.502, 19.886], [0.152, 7.885, 23.534], [3.978, 0.891, 19.666], [8.337, 9.014, 15.215], [1.525, 7.884, 22.065], [6.126, 7.504, 15.364], [8.211, 4.383, 23.596], [10.406, 0.394, 15.707], [0.152, 4.378, 23.542], [3.96, 8.093, 16.367], [1.658, 9.674, 18.191], [2.419, 7.871, 17.753], [5.338, 9.832, 19.389], [4.021, 4.465, 19.653], [6.774, 7.878, 22.066], [5.827, 4.605, 15.915], [2.638, 2.635, 21.784], [5.385, 2.219, 14.771], [9.438, 0.814, 18.89], [1.144, 6.232, 17.821], [0.114, 2.625, 21.586], [5.182, 2.632, 19.446], [7.892, 6.129, 21.774], [6.487, 6.23, 18.062], [5.359, 2.641, 21.585], [6.775, 0.883, 22.066], [2.638, 9.634, 21.773], [0.053, 9.623, 19.469], [5.401, 0.884, 23.533], [7.704, 4.525, 18.268], [2.687, 0.994, 18.048], [8.212, 7.876, 23.594], [8.515, 3.926, 16.548], [7.887, 2.635, 21.78], [2.962, 7.887, 23.592], [6.482, 0.898, 19.922], [4.109, 2.634, 23.171], [6.487, 7.973, 19.957], [1.522, 0.883, 22.067], [1.276, 7.792, 19.846], [2.961, 0.881, 23.592], [3.792, 2.726, 17.878], [0.11, 9.634, 21.581], [5.402, 7.883, 23.537], [7.894, 7.76, 18.469], [10.337, 5.186, 16.233], [2.961, 4.386, 23.602], [4.11, 6.134, 23.17], [-0.019, 6.156, 19.514], [5.361, 9.629, 21.578], [6.796, 9.266, 17.671], [2.464, 0.755, 16.048], [6.524, 4.402, 19.974], [0.117, 6.128, 21.588], [10.233, 3.907, 14.619], [0.152, 0.878, 23.54], [7.884, 9.63, 21.784], [5.445, 10.066, 14.444], [4.015, 7.997, 19.136], [0.495, 6.381, 14.935], [7.732, 7.663, 13.453], [1.874, 5.735, 12.402], [1.241, 0.84, 20.017], [1.478, 10.179, 13.692], [1.254, 2.53, 18.103], [5.465, 9.311, 16.107], [1.599, 7.668, 13.634], [1.66, 4.296, 16.286], [8.2, 5.546, 14.156], [4.78, 6.168, 15.9], [6.492, 1.032, 13.134], [9.077, 6.175, 17.844], [3.551, 5.938, 14.569], [7.365, 0.938, 16.163], [8.809, 10.228, 16.446], [10.232, 7.718, 12.457], [4.511, 10.336, 17.516], [9.322, 4.158, 19.38], [6.492, 2.902, 17.884], [6.732, 2.826, 15.829], [1.876, 4.142, 14.023]]}, "run_times": ["melt and quench of 2 cells with the learned potential PET-MAD, 64 runs (168 atoms): 2,501 to 6,194 s each on 4 vCPUs (AMD EPYC, Intel Xeon).", "r²SCAN relaxation in VASP, 128 runs (168 atoms): 1,434 to 18,487 s each on 16 vCPUs (AMD EPYC, Intel Xeon).", "HSE06 single point in VASP, 4 runs (168 atoms): 1,682 to 2,807 s each on 16 vCPUs (AMD EPYC, Intel Xeon)."]}